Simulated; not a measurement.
{"property": "hyperfine couplings of a paramagnetic defect, as ESR and ENDOR would see them", "host": "silicon", "formula": "Si", "defect": "Al on a site of Si next to a vacancy of Si", "symbol": "Al_Si–v_Si", "charge": -2, "spin_S": "1/2", "method": "Every coupling is calculated by DFT, and not measured, in the plane-wave PAW program VASP 6.6.1 (a patched build), with the tensors as in Szász, Hornos, Marsman and Gali (Phys. Rev. B 88, 075202). Each is under its method's name: the screened hybrid HSE06; DD-PBE0, an unscreened hybrid with a share of 1/ε∞ = 0.089 of exact exchange (with ε∞ from HSE06 in our DFT code); the meta-GGA r²SCAN; or the GGA PBEsol. With less exact exchange a trapped carrier tends to spread further. The cell has 216 sites, on r²SCAN's lattice from our DFT code, with the Γ point alone, a cutoff of 280 eV and the PAW files Al_GW and Si_GW. The starting structure and the spin came from an earlier search over sites, shapes and spins, in r²SCAN and HSE06 in our DFT code. HSE06 relaxed it at that spin, aiming at forces under 0.05 eV/Å. Each method was then made self-consistent at that one structure and spin, from HSE06's orbitals. To show the one k-point's error, which is probably smaller in the hybrids, PBEsol was also run on a 2×2×2 Monkhorst–Pack mesh. It leaves out the frozen core's polarisation at Al and Si. The calculation is scalar-relativistic, with no spin–orbit coupling, and so has no g shift and no orbital term. It has no vibrations either. Nuclear spins, moments and abundances are from EasySpin's table, after Stone (IAEA INDC(NDS)-0658 and 0650).", "lab_check": "For nuclei other than transition-metal guests' own, the method passed its check against 73 measured couplings of 45 centres: HSE06's median error in a coupling's size was 7%, with 65 within 30%. DD-PBE0's was 7%, r²SCAN's 10% and PBEsol's 19%. HSE06's median error in 16 measured quadrupole couplings' sizes was 8%, and 58 of 71 centres had the point group of their source's model. Signs weren't checked, and many of the measured values were read from abstracts or from others' tables. Another 8 measured centres have no finished calculation.", "known_error": "In tests in HSE06 on a few centres, the largest coupling of the atom with the most spin changed by up to 7% in a cell twice as large (5 centres, in SiC, AlN, Si₃N₄ and HfO₂), by up to 3% with a higher cutoff and finer grids (9 centres), and by under 1% when relaxed further (10). In the first two of those tests, weaker couplings changed by up to 11% and 6%. All of those were at the Γ point. For five more centres in smaller cells of InGaZnO₄, In₂O₃ and ZnO, three of them at a mean-value point, the higher cutoff and finer grids changed none by over 4%. In narrower gaps the spin reaches further, and the errors are larger: for Se⁺ in Si, in PBEsol, 512 sites on a mesh changed the nearest Si's coupling by about 20%, and a weaker one by over a factor of two. Each PAW file was tested on a few small radicals or free ions, against all-electron X2C in PySCF in the same functional, with the coupling's operator by our own code. Each isotope below has VASP's error in a for the worst test with s-like spin, and for the worst with pure p or d spin, whose a comes from polarisation alone, where there was such a test. Those errors are percentages of the all-electron HSE06 value, and a positive one lies on the side away from zero. With p or d spin, much of r²SCAN's and PBEsol's difference from HSE06 in a is this error in the core's treatment, so b and the atoms' spins compare the functionals more fairly. The field gradients weren't tested in that way. Quadrupole couplings of B, Zn, Ga, Ge and In may be somewhat off. Searching 61 defects again, with three times the random moves, found a lower state at 7 of their 183 stable charges (4%).", "definitions": "Couplings are for H = S·A·I, with the state's whole spin S, and include the sign of the isotope's magnetic moment. The isotropic part a is the contact term. The axial part b is half of the dipolar principal value of largest size, so an axial tensor has a + 2b along its axis and a − b across it. At g = 2, 28.0 MHz splits a line by 1 mT. Vzz is the electric field gradient's principal value of largest size, and η is |Vxx − Vyy|/|Vzz|. In the methods other than HSE06, b and Vzz are from the principal values whose axes lie nearest to HSE06's. An atom's spin is the net spin, in electrons, of all the space that is nearer to it than to any other atom, so a vacancy's is shared among its neighbours. The parts by angular momentum are those within its PAW sphere, which misses much of a diffuse orbital and can take in some of a neighbour's. Places are in Å from the defect's middle. They and the axes are in the Cartesian frame of the primitive cell below. A small v is a vacancy.", "notes": ["The quadrupole coupling of Al may be somewhat too small, through its PAW file."], "structure_in_HSE06": {"in_words": "One Al lies between the sites, with 6 Si at 2.70 to 2.74 Å. A 4-fold site of Si is empty, 1.17 Å from the Al. A 4-fold site of Si is empty, 1.19 Å from the Al. The two empty sites are 2.36 Å apart.", "atoms_as_element_x_y_z_spin": ["Al 0.00 0.00 0.00 0.02", "Si 1.84 1.84 -0.69 0.00", "Si -1.84 -1.84 0.70 0.00", "Si 1.85 -0.70 1.89 0.14", "Si -0.70 1.85 1.89 0.14", "Si 0.70 -1.85 -1.88 0.14", "Si -1.85 0.70 -1.88 0.14"]}, "spin_on_all_atoms_by_element": {"HSE06": {"Al": 0.02, "Si": 0.98}, "DD-PBE0": {"Al": 0.03, "Si": 0.97}, "r²SCAN": {"Al": 0.01, "Si": 0.99}, "PBEsol": {"Al": 0.03, "Si": 0.97}, "PBEsol on the mesh": {"Al": 0.03, "Si": 0.97}}, "isotopes": {"²⁷Al": {"I": "5/2", "γ/2π_MHz/T": 11.103, "Q_barn": 0.1466, "natural_abundance_percent": 100.0, "tests_on_radicals": {"with s-like spin": {"all_electron_a_in_HSE06_MHz": 640, "VASP's_error_percent": {"HSE06": -1, "r²SCAN": -5, "PBEsol": 0}}, "with pure p spin": {"all_electron_a_in_HSE06_MHz": -118, "VASP's_error_percent": {"HSE06": 4, "r²SCAN": 11, "PBEsol": -4}}, "VASP's_error_in_b_in_HSE06_percent": 0}}, "²⁹Si": {"I": "1/2", "γ/2π_MHz/T": -8.465, "natural_abundance_percent": 4.6832, "tests_on_radicals": {"with s-like spin": {"all_electron_a_in_HSE06_MHz": -416, "VASP's_error_percent": {"HSE06": 1, "r²SCAN": -5, "PBEsol": 2}}, "with pure p spin": {"all_electron_a_in_HSE06_MHz": -145, "VASP's_error_percent": {"HSE06": 3, "r²SCAN": -15, "PBEsol": 8}}, "VASP's_error_in_b_in_HSE06_percent": -1}}}, "about_the_shells": "No symmetry was imposed on the runs. The approximate point group has those of the crystal's operations that keep the nearby atoms within 0.07 Å (0.2 Å in a flexible network, if its bonds match), and the main spins and their couplings within 15%, in HSE06 or on a mesh if one was run. Spins and tensors are averaged over it, since the supercell and its k-point often have less symmetry than the defect. Where they split like nuclei by more than that, the group found is too low. A shell is the nuclei of one element that lie about as far from the defect's middle and whose principal values match within about 5% of the largest, by symmetry or by chance. Its values are their mean, and its place, neighbours and axis are those of one of them. Only the defect's own atoms, those with the most spin and the most strongly coupled are given, and none that lies nearly as close to the defect's image in the next cell. The values are for one frozen structure, whose spin can be gathered on fewer atoms than ESR finds. A real centre that hops or tunnels between like distortions shows their average, and one on another of the host's sites may differ.", "approximate_point_group": "C2h", "shells": [{"nucleus": "²⁷Al", "count": 1, "role": "the defect's own", "place_Å": "0.00 0.00 0.00", "from_the_nearest_atom_with_the_most_spin_Å": 2.73, "neighbours": "6 Si at 2.70 to 2.74 Å", "spin_on_each_atom": {"HSE06": 0.017, "DD-PBE0": 0.025, "r²SCAN": 0.008, "PBEsol": 0.031, "PBEsol on the mesh": 0.033}, "spin_in_its_sphere_in_HSE06": {"s": -0.007, "p": -0.01, "d": 0.012}, "isotropic_a_MHz": {"HSE06": -67.3, "DD-PBE0": -44.7, "r²SCAN": -55.7, "PBEsol": -22.6, "PBEsol on the mesh": -26.9}, "axial_b_MHz": {"HSE06": 1.48, "DD-PBE0": 0.75, "r²SCAN": 1.68, "PBEsol": -0.05, "PBEsol on the mesh": 0.29}, "principal_values_in_HSE06_MHz": [-69.9, -67.6, -64.4], "axis_of_b_in_HSE06": "0.70 0.70 -0.11", "quadrupole_coupling_eQVzz/h_MHz": {"PBEsol": 2.04, "PBEsol on the mesh": 1.45}, "η_in_HSE06": 0.4}, {"nucleus": "²⁹Si", "count": 4, "role": "the one with the most spin in HSE06", "place_Å": "1.85 -0.70 1.89", "neighbours": "3 Si at 2.35 to 2.41 Å and 1 Al at 2.74 Å", "spin_on_each_atom": {"HSE06": 0.14, "DD-PBE0": 0.124, "r²SCAN": 0.133, "PBEsol": 0.102, "PBEsol on the mesh": 0.091}, "spin_in_its_sphere_in_HSE06": {"s": 0.018, "p": 0.051}, "isotropic_a_MHz": {"HSE06": -155, "DD-PBE0": -134, "r²SCAN": -154, "PBEsol": -117, "PBEsol on the mesh": -96.2}, "axial_b_MHz": {"HSE06": -16.1, "DD-PBE0": -14.1, "r²SCAN": -15.0, "PBEsol": -11.3, "PBEsol on the mesh": -9.98}, "principal_values_in_HSE06_MHz": [-187, -140, -138], "axis_of_b_in_HSE06": "0.62 -0.57 0.54"}, {"nucleus": "²⁹Si", "count": 2, "caution": "Some of these results are doubtful; see the notes after them.", "place_Å": "1.84 1.84 -0.69", "from_the_nearest_atom_with_the_most_spin_Å": 3.62, "neighbours": "3 Si at 2.35 to 2.41 Å and 1 Al at 2.70 Å", "spin_on_each_atom": {"HSE06": -0.003, "DD-PBE0": 0.0, "r²SCAN": -0.003, "PBEsol": 0.005, "PBEsol on the mesh": 0.044}, "spin_in_its_sphere_in_HSE06": {"s": -0.002, "p": -0.001}, "isotropic_a_MHz": {"HSE06": 22.7, "DD-PBE0": 15.7, "r²SCAN": 20.8, "PBEsol": 8.24, "PBEsol on the mesh": -41.8}, "axial_b_MHz": {"HSE06": 0.52, "DD-PBE0": 0.36, "r²SCAN": 0.58, "PBEsol": -0.01, "PBEsol on the mesh": -4.57}, "principal_values_in_HSE06_MHz": [23.7, 22.4, 22.0], "axis_of_b_in_HSE06": "-0.50 -0.50 0.71", "notes_on_the_results": {"caution": ["Between the one k-point and the mesh, PBEsol differs by over a third in this shell's largest hyperfine coupling, so every method is rough there."]}}, {"nucleus": "²⁹Si", "count": 4, "place_Å": "3.40 -4.76 -2.03", "from_the_nearest_atom_with_the_most_spin_Å": 3.98, "neighbours": "4 Si at 2.35 to 2.36 Å", "spin_on_each_atom": {"HSE06": 0.016, "DD-PBE0": 0.016, "r²SCAN": 0.016, "PBEsol": 0.015, "PBEsol on the mesh": 0.013}, "spin_in_its_sphere_in_HSE06": {"s": 0.001, "p": 0.007}, "isotropic_a_MHz": {"PBEsol": -4.12, "PBEsol on the mesh": -6.6}, "axial_b_MHz": {"HSE06": -2.39, "DD-PBE0": -2.35, "r²SCAN": -2.38, "PBEsol": -2.15, "PBEsol on the mesh": -1.75}, "principal_values_in_HSE06_MHz": [-12.5, -5.42, -5.21], "axis_of_b_in_HSE06": "0.62 -0.61 -0.49"}, {"nucleus": "²⁹Si", "count": 4, "place_Å": "3.41 -2.04 -4.77", "from_the_nearest_atom_with_the_most_spin_Å": 3.97, "neighbours": "4 Si at 2.35 to 2.36 Å", "spin_on_each_atom": {"HSE06": 0.014, "DD-PBE0": 0.015, "r²SCAN": 0.015, "PBEsol": 0.015, "PBEsol on the mesh": 0.012}, "spin_in_its_sphere_in_HSE06": {"s": 0.001, "p": 0.006}, "isotropic_a_MHz": {"HSE06": -7.62, "DD-PBE0": -6.9, "r²SCAN": -9.1, "PBEsol": -6.38, "PBEsol on the mesh": -6.51}, "axial_b_MHz": {"HSE06": -2.06, "DD-PBE0": -2.1, "r²SCAN": -2.17, "PBEsol": -2.09, "PBEsol on the mesh": -1.65}, "principal_values_in_HSE06_MHz": [-11.7, -5.65, -5.46], "axis_of_b_in_HSE06": "-0.58 0.60 0.55"}, {"nucleus": "²⁹Si", "count": 4, "place_Å": "-4.71 0.68 -4.71", "from_the_nearest_atom_with_the_most_spin_Å": 4.02, "neighbours": "4 Si at 2.36 to 2.39 Å", "spin_on_each_atom": {"HSE06": 0.009, "DD-PBE0": 0.009, "r²SCAN": 0.01, "PBEsol": 0.008, "PBEsol on the mesh": 0.007}, "spin_in_its_sphere_in_HSE06": {"s": 0.001, "p": 0.004}, "isotropic_a_MHz": {"HSE06": -6.02, "DD-PBE0": -5.49, "r²SCAN": -7.29, "PBEsol": -5.13, "PBEsol on the mesh": -4.29}, "axial_b_MHz": {"HSE06": -1.35, "DD-PBE0": -1.28, "r²SCAN": -1.36, "PBEsol": -1.12, "PBEsol on the mesh": -1.0}, "principal_values_in_HSE06_MHz": [-8.71, -4.73, -4.61], "axis_of_b_in_HSE06": "0.61 -0.52 0.60"}, {"nucleus": "²⁹Si", "count": 4, "place_Å": "2.04 -3.38 -0.69", "from_the_nearest_atom_with_the_most_spin_Å": 2.36, "neighbours": "4 Si at 2.34 to 2.37 Å", "spin_on_each_atom": {"HSE06": 0.02, "DD-PBE0": 0.02, "r²SCAN": 0.019, "PBEsol": 0.02, "PBEsol on the mesh": 0.015}, "spin_in_its_sphere_in_HSE06": {"p": 0.007, "d": 0.001}, "isotropic_a_MHz": {"HSE06": -3.15, "DD-PBE0": -3.56, "r²SCAN": -4.68, "PBEsol": -3.75, "PBEsol on the mesh": -3.94}, "axial_b_MHz": {"HSE06": -2.72, "DD-PBE0": -2.69, "r²SCAN": -2.67, "PBEsol": -2.6, "PBEsol on the mesh": -1.73}, "principal_values_in_HSE06_MHz": [-8.6, -0.69, -0.17], "axis_of_b_in_HSE06": "0.69 -0.63 0.36"}], "agreement_between_methods": {"about": "Each is against HSE06. The overlap is 1 − Σ|s − s′|/Σ(|s| + |s′|) over all atoms, and is 1 where their spins are the same. The counts and the mean are over the shells above that have a principal value of 5 MHz or more in HSE06, and the mean is of the changes' sizes, in the principal value whose axis lies nearest to that of HSE06's largest.", "DD-PBE0": {"overlap_of_the_atoms'_spins": 0.94, "shells_with_the_same_sign_of_a": "7 of 7", "same_strongest_shell": true, "mean_change_in_the_largest_principal_value_percent": 15}, "r²SCAN": {"overlap_of_the_atoms'_spins": 0.96, "shells_with_the_same_sign_of_a": "7 of 7", "same_strongest_shell": true, "mean_change_in_the_largest_principal_value_percent": 11}, "PBEsol": {"overlap_of_the_atoms'_spins": 0.84, "shells_with_the_same_sign_of_a": "7 of 7", "same_strongest_shell": true, "mean_change_in_the_largest_principal_value_percent": 31}}, "host_crystal": {"space_group": "Fd-3m", "primitive_cell_Å": ["0.0000 2.7221 -2.7221", "-2.7221 -2.7221 0.0000", "0.0000 2.7221 2.7221"], "supercell_matrix": [[-3, -6, -3], [-3, 0, 3], [-3, 0, -3]], "nearest_image_Å": 16.3}, "run_times": ["a rough start in PBEsol or PBEsol+U, an HSE06 relaxation, and the couplings in HSE06 and then in the three other methods, and in PBEsol on a mesh, in VASP (215 atoms): 4,835 s on 32 vCPUs (AMD EPYC)."]}